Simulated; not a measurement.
{"series": "on α-cristobalite SiO₂(101) with 4.9 single silanols per nm²: first a precursor of Zr binds at O–H and loses NMe₂ as HNMe₂; and in this step NH₃ replaces the grafted group's NMe₂ with NH₂, releasing HNMe₂", "what_changes": "the rest of the precursor", "about": "These values are gathered from the members' own records, and the series may have further members that aren't given here. A pair of members is compared in the methods that have both. The methods disagree on it if two put it in opposite orders, each by more than any stated margin, and it's otherwise too close to tell if one is within that margin. Signs are counted likewise. A percentage is null where the mean size is within the margin. Agreement between methods doesn't show that they're right.", "quantities": [{"quantity": "the saddle's energy from the gas, in eV", "methods_and_checks": [{"for": ["Zr(NMe₂)₄"], "about": "Plane-wave PAW DFT on slabs in the DFT code, with no zero-point terms. A learned potential proposed the structures, r²SCAN+rVV10 converged them, and any other method is a single point on those. This sort of step missed our check against measurements. Against 4 measured apparent activation energies, of silanes with silica's OH and of water with Al–CH₃, with zero-point terms added, r²SCAN+rVV10 was off by 0.27 eV on average (31% of their mean size), and too low in 2. On the same structures the error was 0.26 eV (30%) in HSE06-D3(BJ), 0.28 eV (33%) in rev-vdW-DF2, 0.48 eV (56%) in RPBE. Of 5 differences over 0.3 eV between those cases, r²SCAN+rVV10 had the right sign in 3, and was off by 0.45 eV (55%) on average. One reference was measured in supercritical CO₂, and one is our slope through two measured rates. No barrier of a metal precursor, or on a nitride, was checked. As a rough test of energies, one molecule's ligand exchanges in r²SCAN+rVV10 released this share of a whole cycle's measured heat, which includes the film's condensation: 72% for Al₂O₃. RPBE has no dispersion term, so can put a state that dispersion binds, as it does a large adsorbed molecule, far too high. The methods' agreement is therefore also counted without it. A value “on a cluster” is a hybrid's on the slab, corrected to the named method on a cluster that is cut from it, and so isn't independent of that hybrid's."}, {"for": ["ZrCp(NMe₂)₃"], "about": "Plane-wave PAW DFT on slabs in the DFT code, with no zero-point terms. A learned potential proposed the structures, r²SCAN+rVV10 converged them, and any other method is a single point on those. This sort of step missed our check against measurements. Against 4 measured apparent activation energies, of silanes with silica's OH and of water with Al–CH₃, with zero-point terms added, r²SCAN+rVV10 was off by 0.27 eV on average (31% of their mean size), and too low in 2. On the same structures the error was 0.26 eV (30%) in HSE06-D3(BJ), 0.28 eV (33%) in rev-vdW-DF2, 0.48 eV (56%) in RPBE. Of 5 differences over 0.3 eV between those cases, r²SCAN+rVV10 had the right sign in 3, and was off by 0.45 eV (55%) on average. One reference was measured in supercritical CO₂, and one is our slope through two measured rates. No barrier of a metal precursor, or on a nitride, was checked. As a rough test of energies, one molecule's ligand exchanges in r²SCAN+rVV10 released this share of a whole cycle's measured heat, which includes the film's condensation: 72% for Al₂O₃. RPBE has no dispersion term, so can put a state that dispersion binds, as it does a large adsorbed molecule, far too high. The methods' agreement is therefore also counted without it."}], "members": [{"member": "Zr(NMe₂)₄", "note": "Its own record lists a doubt. It counts from a metastable form of the surface, which other members may not.", "r²SCAN+rVV10": 0.33, "CCSD(T) on a cluster": 0.42, "HSE06-D3(BJ)": 0.51, "rev-vdW-DF2": 0.46, "RPBE": 1.22, "ωB97M-V": 0.43}, {"member": "ZrCp(NMe₂)₃", "note": "Its own record lists a doubt. Its path starts with a bond already parted, so its barrier may be only a later part's. Its barrier is out of a deeper well, in which a bond has already changed.", "r²SCAN+rVV10": -0.16, "HSE06-D3(BJ)": -0.01, "rev-vdW-DF2": -0.04, "RPBE": 0.82, "ωB97M-V": -0.09}], "agreement": {"margin": 0.03, "all methods but CCSD(T) on a cluster and RPBE": {"on_each_member's_sign": {"agree": 1, "disagree": 0, "too_close_to_tell": 1}, "on_each_pair's_order": {"agree": 1, "disagree": 0}}, "all methods": {"on_each_member's_sign": {"agree": 1, "disagree": 1}, "on_each_pair's_order": {"agree": 1, "disagree": 0}}, "HSE06-D3(BJ) against r²SCAN+rVV10": {"on_each_member's_sign": {"agree": 1, "disagree": 0, "too_close_to_tell": 1}, "on_each_pair's_order": {"agree": 1, "disagree": 0}, "mean_difference": 0.165, "mean_absolute_difference_as_percent_of_the_mean_size": 67.3, "mean_absolute_difference_in_changes_between_members_as_percent_of_their_mean_size": 6.1}, "rev-vdW-DF2 against r²SCAN+rVV10": {"on_each_member's_sign": {"agree": 2, "disagree": 0}, "on_each_pair's_order": {"agree": 1, "disagree": 0}, "mean_difference": 0.125, "mean_absolute_difference_as_percent_of_the_mean_size": 51.0, "mean_absolute_difference_in_changes_between_members_as_percent_of_their_mean_size": 2.0}, "ωB97M-V against r²SCAN+rVV10": {"on_each_member's_sign": {"agree": 2, "disagree": 0}, "on_each_pair's_order": {"agree": 1, "disagree": 0}, "mean_difference": 0.085, "mean_absolute_difference_as_percent_of_the_mean_size": 34.7, "mean_absolute_difference_in_changes_between_members_as_percent_of_their_mean_size": 6.1}, "RPBE against r²SCAN+rVV10": {"on_each_member's_sign": {"agree": 1, "disagree": 1}, "on_each_pair's_order": {"agree": 1, "disagree": 0}, "mean_difference": 0.935, "mean_absolute_difference_as_percent_of_the_mean_size": 381.6, "mean_absolute_difference_in_changes_between_members_as_percent_of_their_mean_size": 18.4}}}, {"quantity": "the adsorption energy, in eV", "methods_and_checks": [{"for": ["Zr(NMe₂)₄"], "about": "Plane-wave PAW DFT on slabs in the DFT code, with no zero-point terms. A learned potential proposed the structures, r²SCAN+rVV10 converged them, and any other method is a single point on those. This sort of step missed our check against measurements. Against 4 measured apparent activation energies, of silanes with silica's OH and of water with Al–CH₃, with zero-point terms added, r²SCAN+rVV10 was off by 0.27 eV on average (31% of their mean size), and too low in 2. On the same structures the error was 0.26 eV (30%) in HSE06-D3(BJ), 0.28 eV (33%) in rev-vdW-DF2, 0.48 eV (56%) in RPBE. Of 5 differences over 0.3 eV between those cases, r²SCAN+rVV10 had the right sign in 3, and was off by 0.45 eV (55%) on average. One reference was measured in supercritical CO₂, and one is our slope through two measured rates. No barrier of a metal precursor, or on a nitride, was checked. As a rough test of energies, one molecule's ligand exchanges in r²SCAN+rVV10 released this share of a whole cycle's measured heat, which includes the film's condensation: 72% for Al₂O₃. RPBE has no dispersion term, so can put a state that dispersion binds, as it does a large adsorbed molecule, far too high. The methods' agreement is therefore also counted without it. A value “on a cluster” is a hybrid's on the slab, corrected to the named method on a cluster that is cut from it, and so isn't independent of that hybrid's."}, {"for": ["ZrCp(NMe₂)₃"], "about": "Plane-wave PAW DFT on slabs in the DFT code, with no zero-point terms. A learned potential proposed the structures, r²SCAN+rVV10 converged them, and any other method is a single point on those. This sort of step missed our check against measurements. Against 4 measured apparent activation energies, of silanes with silica's OH and of water with Al–CH₃, with zero-point terms added, r²SCAN+rVV10 was off by 0.27 eV on average (31% of their mean size), and too low in 2. On the same structures the error was 0.26 eV (30%) in HSE06-D3(BJ), 0.28 eV (33%) in rev-vdW-DF2, 0.48 eV (56%) in RPBE. Of 5 differences over 0.3 eV between those cases, r²SCAN+rVV10 had the right sign in 3, and was off by 0.45 eV (55%) on average. One reference was measured in supercritical CO₂, and one is our slope through two measured rates. No barrier of a metal precursor, or on a nitride, was checked. As a rough test of energies, one molecule's ligand exchanges in r²SCAN+rVV10 released this share of a whole cycle's measured heat, which includes the film's condensation: 72% for Al₂O₃. RPBE has no dispersion term, so can put a state that dispersion binds, as it does a large adsorbed molecule, far too high. The methods' agreement is therefore also counted without it."}], "members": [{"member": "Zr(NMe₂)₄", "note": "Its own record lists a doubt. It counts from a metastable form of the surface, which other members may not.", "r²SCAN+rVV10": -0.76, "CCSD(T) on a cluster": -0.79, "HSE06-D3(BJ)": -0.64, "rev-vdW-DF2": -0.63, "RPBE": -0.02, "ωB97M-V": -0.76}, {"member": "ZrCp(NMe₂)₃", "note": "Its own record lists a doubt. Its path starts with a bond already parted, so its barrier may be only a later part's. Its barrier is out of a deeper well, in which a bond has already changed.", "r²SCAN+rVV10": -0.7, "HSE06-D3(BJ)": -0.71, "rev-vdW-DF2": -0.68, "RPBE": -0.38, "ωB97M-V": -0.63}], "agreement": {"margin": 0.03, "all methods but CCSD(T) on a cluster and RPBE": {"on_each_member's_sign": {"agree": 2, "disagree": 0}, "on_each_pair's_order": {"agree": 0, "disagree": 1}}, "all methods": {"on_each_member's_sign": {"agree": 1, "disagree": 0, "too_close_to_tell": 1}, "on_each_pair's_order": {"agree": 0, "disagree": 1}}, "HSE06-D3(BJ) against r²SCAN+rVV10": {"on_each_member's_sign": {"agree": 2, "disagree": 0}, "on_each_pair's_order": {"agree": 0, "disagree": 1}, "mean_difference": 0.055, "mean_absolute_difference_as_percent_of_the_mean_size": 8.9, "mean_absolute_difference_in_changes_between_members_as_percent_of_their_mean_size": 216.7}, "rev-vdW-DF2 against r²SCAN+rVV10": {"on_each_member's_sign": {"agree": 2, "disagree": 0}, "on_each_pair's_order": {"agree": 0, "disagree": 1}, "mean_difference": 0.075, "mean_absolute_difference_as_percent_of_the_mean_size": 10.3, "mean_absolute_difference_in_changes_between_members_as_percent_of_their_mean_size": 183.3}, "ωB97M-V against r²SCAN+rVV10": {"on_each_member's_sign": {"agree": 2, "disagree": 0}, "on_each_pair's_order": {"agree": 1, "disagree": 0}, "mean_difference": 0.035, "mean_absolute_difference_as_percent_of_the_mean_size": 4.8, "mean_absolute_difference_in_changes_between_members_as_percent_of_their_mean_size": 116.7}, "RPBE against r²SCAN+rVV10": {"on_each_member's_sign": {"agree": 1, "disagree": 0, "too_close_to_tell": 1}, "on_each_pair's_order": {"agree": 0, "disagree": 1}, "mean_difference": 0.53, "mean_absolute_difference_as_percent_of_the_mean_size": 72.6, "mean_absolute_difference_in_changes_between_members_as_percent_of_their_mean_size": 700.0}}}, {"quantity": "the reaction energy, in eV", "methods_and_checks": [{"for": ["Zr(NMe₂)₄"], "about": "Plane-wave PAW DFT on slabs in the DFT code, with no zero-point terms. A learned potential proposed the structures, r²SCAN+rVV10 converged them, and any other method is a single point on those. This sort of step missed our check against measurements. Against 4 measured apparent activation energies, of silanes with silica's OH and of water with Al–CH₃, with zero-point terms added, r²SCAN+rVV10 was off by 0.27 eV on average (31% of their mean size), and too low in 2. On the same structures the error was 0.26 eV (30%) in HSE06-D3(BJ), 0.28 eV (33%) in rev-vdW-DF2, 0.48 eV (56%) in RPBE. Of 5 differences over 0.3 eV between those cases, r²SCAN+rVV10 had the right sign in 3, and was off by 0.45 eV (55%) on average. One reference was measured in supercritical CO₂, and one is our slope through two measured rates. No barrier of a metal precursor, or on a nitride, was checked. As a rough test of energies, one molecule's ligand exchanges in r²SCAN+rVV10 released this share of a whole cycle's measured heat, which includes the film's condensation: 72% for Al₂O₃. RPBE has no dispersion term, so can put a state that dispersion binds, as it does a large adsorbed molecule, far too high. The methods' agreement is therefore also counted without it. A value “on a cluster” is a hybrid's on the slab, corrected to the named method on a cluster that is cut from it, and so isn't independent of that hybrid's."}, {"for": ["ZrCp(NMe₂)₃"], "about": "Plane-wave PAW DFT on slabs in the DFT code, with no zero-point terms. A learned potential proposed the structures, r²SCAN+rVV10 converged them, and any other method is a single point on those. This sort of step missed our check against measurements. Against 4 measured apparent activation energies, of silanes with silica's OH and of water with Al–CH₃, with zero-point terms added, r²SCAN+rVV10 was off by 0.27 eV on average (31% of their mean size), and too low in 2. On the same structures the error was 0.26 eV (30%) in HSE06-D3(BJ), 0.28 eV (33%) in rev-vdW-DF2, 0.48 eV (56%) in RPBE. Of 5 differences over 0.3 eV between those cases, r²SCAN+rVV10 had the right sign in 3, and was off by 0.45 eV (55%) on average. One reference was measured in supercritical CO₂, and one is our slope through two measured rates. No barrier of a metal precursor, or on a nitride, was checked. As a rough test of energies, one molecule's ligand exchanges in r²SCAN+rVV10 released this share of a whole cycle's measured heat, which includes the film's condensation: 72% for Al₂O₃. RPBE has no dispersion term, so can put a state that dispersion binds, as it does a large adsorbed molecule, far too high. The methods' agreement is therefore also counted without it."}], "members": [{"member": "Zr(NMe₂)₄", "note": "Its own record lists a doubt. It counts from a metastable form of the surface, which other members may not.", "r²SCAN+rVV10": -0.03, "HSE06-D3(BJ)": -0.04, "rev-vdW-DF2": -0.02, "RPBE": -0.36, "ωB97M-V": -0.03}, {"member": "ZrCp(NMe₂)₃", "note": "Its own record lists a doubt. Its path starts with a bond already parted, so its barrier may be only a later part's. Its barrier is out of a deeper well, in which a bond has already changed.", "r²SCAN+rVV10": 0.12, "HSE06-D3(BJ)": 0.08, "rev-vdW-DF2": 0.13, "RPBE": -0.27, "ωB97M-V": 0.09}], "agreement": {"margin": 0.03, "all methods but RPBE": {"on_each_member's_sign": {"agree": 1, "disagree": 0, "too_close_to_tell": 1}, "on_each_pair's_order": {"agree": 1, "disagree": 0}}, "all methods": {"on_each_member's_sign": {"agree": 0, "disagree": 1, "too_close_to_tell": 1}, "on_each_pair's_order": {"agree": 1, "disagree": 0}}, "HSE06-D3(BJ) against r²SCAN+rVV10": {"on_each_member's_sign": {"agree": 1, "disagree": 0, "too_close_to_tell": 1}, "on_each_pair's_order": {"agree": 1, "disagree": 0}, "mean_difference": -0.025, "mean_absolute_difference_as_percent_of_the_mean_size": 33.3, "mean_absolute_difference_in_changes_between_members_as_percent_of_their_mean_size": 20.0}, "rev-vdW-DF2 against r²SCAN+rVV10": {"on_each_member's_sign": {"agree": 1, "disagree": 0, "too_close_to_tell": 1}, "on_each_pair's_order": {"agree": 1, "disagree": 0}, "mean_difference": 0.01, "mean_absolute_difference_as_percent_of_the_mean_size": 13.3, "mean_absolute_difference_in_changes_between_members_as_percent_of_their_mean_size": 0.0}, "ωB97M-V against r²SCAN+rVV10": {"on_each_member's_sign": {"agree": 1, "disagree": 0, "too_close_to_tell": 1}, "on_each_pair's_order": {"agree": 1, "disagree": 0}, "mean_difference": -0.015, "mean_absolute_difference_as_percent_of_the_mean_size": 20.0, "mean_absolute_difference_in_changes_between_members_as_percent_of_their_mean_size": 20.0}, "RPBE against r²SCAN+rVV10": {"on_each_member's_sign": {"agree": 0, "disagree": 1, "too_close_to_tell": 1}, "on_each_pair's_order": {"agree": 1, "disagree": 0}, "mean_difference": -0.36, "mean_absolute_difference_as_percent_of_the_mean_size": 480.0, "mean_absolute_difference_in_changes_between_members_as_percent_of_their_mean_size": 40.0}}}]}